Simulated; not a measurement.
{"formula": "Sc5As4S", "space_group": "Immm", "property": "orbital make-up of the electronic states", "method": {"name": "r²SCAN, with Löwdin's projections of the states", "program": "our DFT code", "known_error": "In our tests on 61 crystals, our DFT code and VASP agreed within 0.05 eV on a centre and 1 point on a share nine times in ten, but another choice of orbitals often changes a share by 10 to 60% of itself, and typically moves a centre by 0.1 eV, or by 0.3 for an early metal's d and 0.7 for a metal's p."}, "notes": ["Our DFT code projects the states on free atoms' orbitals, made orthogonal by Löwdin's method, and our own script averages over energy, so counts and shares are approximate.", "A shell's centre is the mean energy of the middle 80% of its filled states, over all its element's atoms, and its marks are the means around their 10% and 90% points. Its count includes its share of the bonds, so a formally empty shell has one too.", "Energies are from the Fermi level, and states are counted down to −17 eV. A shell may have gaps between its marks, so its centre is a mean and needn't be a level. Weight in a distant band can pull a mark far out, and the centre too.", "Densities of states are of both spins, and are converged to about 5%, except beside narrow peaks and in dips. Those at the Fermi level are averaged over about 0.1 eV, so beside a steep edge they take in its tail.", "The rest of the states lies in shells that aren't named, such as most elements' outer s, or in no orbital, as between the atoms. Most metals' empty p shells aren't projected on, so their neighbours' counts and shares take in part of that weight.", "The d shell of Sc is wide enough to take in part of the neighbours' states, so its weight in the filled states and at the Fermi level can be too high."], "structure": {"cell": {"a": 3.839, "b": 5.425, "c": 19.173}, "sites": [["Sc", "2a", 0, 0, 0], ["Sc", "4i", 0, 0, 0.2001], ["Sc", "4i", 0, 0, 0.3998], ["As", "4j", 0.5, 0, 0.0989], ["As", "4j", 0.5, 0, 0.3014], ["S", "2d", 0.5, 0, 0.5]], "relaxed_in": "r²SCAN", "starting_structure": "a calculated one from the Alexandria database"}, "values": {"filled_shells": {"Sc 3d": {"electrons_per_atom": 1.8, "centre_eV": -3.14, "lower_mark_eV": null, "upper_mark_eV": -1.1}, "As 4s": {"electrons_per_atom": 1.6, "centre_eV": -11.26, "lower_mark_eV": -11.9, "upper_mark_eV": -10.3}, "As 4p": {"electrons_per_atom": 4.1, "centre_eV": -3.14, "lower_mark_eV": -4.8, "upper_mark_eV": -1.9}, "S 3p": {"electrons_per_atom": 4.8, "centre_eV": -5.03, "lower_mark_eV": -5.9, "upper_mark_eV": -3.3}}, "states_at_the_fermi_level_per_eV_per_atom": 0.2, "mean_states_per_eV_per_atom_in_ranges_from_the_fermi_level": {"−1.5 to 0 eV": 0.13, "−0.3 to 0 eV": 0.17, "0 to 0.3 eV": 0.26, "0 to 1.5 eV": 0.61}, "shares_at_the_fermi_level_percent": {"Sc 3d": 82, "As 4p": 11, "S 3p": 2, "the rest": 5}, "states_at_the_fermi_level_per_eV_per_atom_of_its_element": {"Sc 3d": 0.33, "As 4s": 0.001, "As 4p": 0.058, "S 3p": 0.032}}, "ground_state": {"method": "r²SCAN", "program": "our DFT code", "energy_above_hull_meV_per_atom": 3, "magnetic_order": "none"}, "notes_on_the_results": {"notes": ["Part of Sc 3d lies far down, among the s bands, which pull its lower mark down to −8.2 eV, so that isn't given as a value.", "Within 1.5 eV of the Fermi level the density of states, per eV and atom and averaged over about 0.1 eV, is highest (1.22) at the upper end of that range. Within 1.5 eV of the Fermi level it is lowest (0.085) at −0.90 eV."]}, "run_times": {"this_property": ["Our DFT code, r²SCAN single point with density of states (10 atoms, 10×10×10 k-mesh, 18×18×18 k-mesh for the density of states): 70 s on 16 vCPUs (AMD EPYC)."]}}